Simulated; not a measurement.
{"property": "segregation of a dopant, solute or vacancy to a planar fault", "host": "Pt", "host_structure": "fcc", "fault": "coherent twin boundary on (1 1 1)", "guest": "Pb on a site of Pt", "series": ["Guests on sites of Pt at the coherent twin boundary on (1 1 1) in fcc Pt"], "definition": "A segregation energy is that of the cell with the guest at a site, less that with it at the reference, 9.1 Å from the fault's middle. A negative one means that the fault binds the guest.", "method": "r²SCAN, with plane waves and PAW, in a fixed periodic cell of 192 sites, in which the faults lie 18 Å apart and the guest 9.7 Å from its images. The learned potential PET-MAD, which knows no charge, relaxed 15 starts, with the guest or its neighbours pushed off each site. r²SCAN relaxed every atom, from each ideal site, keeping each start's symmetry. The plane waves faded out smoothly about a cutoff of 570 eV, with Gaussian smearing of 0.2 eV, and energies are taken to zero width. It was relaxed on 4×4×1 k-points, and its energy is on 7×7×2. The DFT code's search for lower electronic states ran on each final structure, on the coarser mesh, and included magnetic ones. PBEsol and RPBE repeated the main sites as single points on r²SCAN's structures, at 330 and 330 eV. The structures were scaled by 0.994 for PBEsol and 1.013 for RPBE, which brings the pure host to that functional's own volume. There is no spin–orbit coupling, and no vibration or temperature. Neighbours are listed out to 3.40 Å, or to 1.22 times the nearest one's distance if that is more.", "known_errors": "No segregation energy has been checked directly. The changes that they imply in an intrinsic fault's energy missed their check against four measured alloys of Cu and Ag, with 5 to 10% of solute: all fell, as measured, but the median error was 75% (8 mJ/m²), and the three of Cu fell too far. Wider or longer cells, or denser k-meshes, moved the energies of ten substitutional solutes in nonmagnetic elemental metals by 0.005 eV (5%) on average, and at most by 0.02. Larger cells weren't tried in compounds. A search with three times the starts and no symmetry changed one of 13 cases drawn at random, none of them an interstitial, by over 0.01 eV. That was Ni in TiN, by 0.06, which can leave its site in several directions. A metal's expansion is an estimate, corrected by the finer mesh's stress and a guessed stiffness, and can differ by 0.05 Å from its relaxed structure's.", "segregation_energy_on_the_site_nearest_the_fault's_middle_eV": {"r2SCAN": -0.117, "PBEsol": -0.115, "RPBE": -0.113}, "agreement": "The methods agree on the sign. They span 0.004, or 3% of their mean size.", "sites": [{"height_ang": 0.0, "segregation_energy_eV": {"r2SCAN": -0.117, "PBEsol": -0.115, "RPBE": -0.113}, "r2SCAN": {"without_the_guest": {"stacking": "hexagonal", "neighbours_ang": "6 Pt at 2.787, 6 Pt at 2.808", "bader_charge_e": -0.01}, "neighbours_ang": "6 Pt at 2.828, 6 Pt at 2.853", "move_off_the_site_ang": 0.0, "bader_charge_e": 0.95, "segregation_on_the_coarser_mesh_eV": -0.106}}, {"height_ang": -2.3, "segregation_energy_eV": {"r2SCAN": -0.101, "PBEsol": -0.097, "RPBE": -0.095}, "r2SCAN": {"without_the_guest": {"stacking": "cubic", "neighbours_ang": "9 Pt at 2.786, 3 Pt at 2.808", "bader_charge_e": 0.0}, "neighbours_ang": "6 Pt at 2.819, 3 Pt at 2.844, 3 Pt at 2.863", "move_off_the_site_ang": 0.05, "bader_charge_e": 0.97, "segregation_on_the_coarser_mesh_eV": -0.091}}, {"height_ang": -4.57, "segregation_energy_eV": {"r2SCAN": 0.009}, "r2SCAN": {"without_the_guest": {"stacking": "cubic", "neighbours_ang": "12 Pt at 2.786", "bader_charge_e": 0.0}, "neighbours_ang": "6 Pt at 2.819, 3 Pt at 2.831, 3 Pt at 2.837", "move_off_the_site_ang": 0.0, "bader_charge_e": 0.97, "segregation_on_the_coarser_mesh_eV": 0.001}}, {"height_ang": -6.85, "segregation_energy_eV": {"r2SCAN": 0.009}, "r2SCAN": {"without_the_guest": {"stacking": "cubic", "neighbours_ang": "12 Pt at 2.787", "bader_charge_e": 0.0}, "neighbours_ang": "6 Pt at 2.819, 6 Pt at 2.835", "move_off_the_site_ang": 0.0, "bader_charge_e": 0.97, "segregation_on_the_coarser_mesh_eV": 0.008}}, {"height_ang": -9.12, "role": "the reference", "stands_at_eV": 0.0, "r2SCAN": {"without_the_guest": {"stacking": "cubic", "neighbours_ang": "12 Pt at 2.787", "bader_charge_e": 0.0}, "neighbours_ang": "6 Pt at 2.819, 6 Pt at 2.837", "move_off_the_site_ang": 0.0, "bader_charge_e": 0.97}}], "change_in_the_fault's_energy_for_each_percent_of_those_sites_mJ_per_m2": {"about": "It's an estimate for dilute guests spread at random, with no segregation. One part sums the energies on the 5 atomic planes of Pt nearest the fault, and is uncertain by about 1.1, from the reference alone. The other is from the fault's own stress, as each per cent changes the lattice by +0.148%, taken as alike along all axes.", "r2SCAN": -4.3, "its_parts": {"from_the_sites": -7.2, "from_the_lattice": 2.9}}, "relaxation_volume_at_the_reference_from_the_cell's_pressure_r2SCAN_ang3": 6.8, "clean_fault_r2SCAN": {"energy_mJ_per_m2": 163, "expansion_along_the_normal_ang": 0.04, "volume_for_each_site_ang3": 15.34}, "perfect_crystal_r2SCAN": {"space_group": "Fm-3m (225)", "unstrained_cell_to_which_the_indices_refer": {"a_ang": 3.942, "b_ang": 3.942, "c_ang": 3.942, "alpha": 90.0, "beta": 90.0, "gamma": 90.0}, "bulk_modulus_at_fixed_shape_and_sites_GPa": 271}, "structures_r2SCAN": {"about": "The atoms are those nearest the guest, in Å from it, with z along the fault's normal.", "cell_ang": [[8.361, -4.827, 0.0], [0.0, 9.655, 0.0], [0.0, 0.0, 36.49]], "at_a_height_of_0.0_ang": ["Pb 0.000 0.000 0.000", "Pt 1.416 2.448 0.000", "Pt 2.828 0.002 0.000", "Pt -1.412 -2.450 0.000", "Pt 1.412 -2.450 0.000", "Pt -2.828 0.002 0.000", "Pt -1.416 2.448 0.000", "Pt -1.412 0.815 -2.341", "Pt -1.412 0.815 2.341", "Pt 0.000 -1.631 -2.341", "Pt 0.000 -1.631 2.341", "Pt 1.412 0.815 -2.341", "Pt 1.412 0.815 2.341", "Pt -2.783 -1.607 -2.311", "Pt -2.783 -1.607 2.311", "Pt 2.783 -1.607 -2.311", "Pt 2.783 -1.607 2.311", "Pt 0.000 3.214 -2.311", "Pt 0.000 3.214 2.311", "Pt 4.180 2.414 0.000", "Pt 0.000 -4.827 0.000", "Pt -4.180 2.414 0.000", "Pt -2.794 3.221 -2.316", "Pt -2.794 3.221 2.316", "Pt 1.392 -4.030 -2.316", "Pt 1.392 -4.030 2.316", "Pt -1.393 -0.804 -4.597", "Pt -1.393 -0.804 4.597", "Pt 0.000 1.608 -4.597", "Pt 0.000 1.608 4.597"], "at_the_reference": ["Pb 0.000 0.000 0.000", "Pt 1.409 2.441 0.000", "Pt 2.819 0.000 0.000", "Pt -1.409 -2.441 0.000", "Pt 1.409 -2.441 0.000", "Pt -2.819 0.000 0.000", "Pt -1.409 2.441 0.000", "Pt 1.413 0.816 -2.321", "Pt -1.413 -0.816 2.321", "Pt 1.413 -0.816 2.321", "Pt 0.000 -1.632 -2.321", "Pt 0.000 1.632 2.321", "Pt -1.413 0.816 -2.321", "Pt 2.787 1.609 2.288", "Pt -2.787 -1.609 -2.288", "Pt 0.000 -3.218 2.288", "Pt 2.787 -1.609 -2.288", "Pt -2.787 1.609 2.288", "Pt 0.000 3.218 -2.288", "Pt 0.000 -4.827 0.000", "Pt 4.181 -2.414 0.000", "Pt 2.792 -3.221 2.290", "Pt 1.394 -4.028 -2.290", "Pt -1.394 4.028 2.290", "Pt -2.792 3.221 -2.290", "Pt 1.394 0.805 4.575", "Pt -1.394 -0.805 -4.575", "Pt 0.000 -1.610 4.575", "Pt 1.394 -0.805 -4.575", "Pt -1.394 0.805 4.575"]}, "run_times": ["r²SCAN relaxation of the perfect crystal, in the DFT code (1 atoms): 16 s on 8 vCPUs (AMD EPYC).", "r²SCAN relaxation of a fault, with single points of it and of the perfect crystal, in the DFT code, in which at least one calculation stopped for want of memory (16 atoms): 1,510 s on 16 vCPUs (Intel Xeon).", "a search of a guest's sites and forms on the learned potential PET-MAD (192 atoms): 106 s on 16 vCPUs (AMD EPYC).", "r²SCAN runs of the wide cell without a guest, in the DFT code (192 atoms): 401 s on 16 vCPUs (Intel Xeon).", "r²SCAN runs of the wide cell without a guest, in the DFT code (192 atoms): 38 s on one H100.", "r²SCAN relaxation and single point of a guest at one site, in the DFT code, 5 runs (192 atoms): 91 to 121 s each on one H100.", "PBEsol search for the perfect crystal's volume, in the DFT code (1 atoms): 5 s on 8 vCPUs (AMD EPYC).", "PBEsol single points on r²SCAN's structures, in the DFT code, 3 runs (192 atoms): 661 to 835 s each on 16 vCPUs (AMD EPYC, AMD EPYC 9755).", "RPBE search for the perfect crystal's volume, in the DFT code (1 atoms): 5 s on 8 vCPUs (AMD EPYC).", "RPBE single points on r²SCAN's structures, in the DFT code, 3 runs (192 atoms): 530 to 1,002 s each on 16 vCPUs (AMD EPYC, AMD EPYC 9755, Intel Xeon 6975P-C)."]}